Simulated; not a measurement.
{"material": "amorphous SiO₂/largely crystalline HfO₂ with an oxide layer of Ge, at 3.6×10¹⁴ cations/cm²", "family": "thinner and thicker dipole layers between amorphous silica and largely crystalline hafnia", "design": {"dopant": "Ge", "codopant": null, "share": 50, "cations": 4}, "added_cations_1e14_per_cm2": {"Ge": 3.63}, "method": "Learned potentials made this structure. NEP89 quenched the two films, and PET-MAD relaxed them, and then, with every mass set to 25 u, melted the middle of the stack at 5000 K, held it at 3200 K for 4.5 ps, cooled it to 1400 K in 9 ps and then to 100 K, and relaxed it. r²SCAN at 500 eV (PAW, Γ point, dipole correction) then relaxed it for up to 12 steps, towards 0.12 eV/Å. Atoms tagged 0 stayed where the potentials put them, and those tagged 2 moved as one body. The undoped stacks' and crystalline oxides' values were calculated beforehand in the DFT code, with the same PAW files. A threshold shift is the vacuum step of a blank, which is the same stack with a layer of HfO₂, less this stack's. The blank's layer has as many cations as this one. What HSE06 adds to the blank is taken from a blank with eight. No cell was tested for whether bonds still join the silica to the hafnia.", "check_against_measurements": "At this dose the method failed its check. With La, Al and Y, mean shifts from the blank were 0.165 V off, where predicting no shift gives 0.166, though the three came out in the measured order. From the stack with no layer, which wasn't the check's zero, they were 0.05 V off. The measured values were interpolated or scaled from other doses, and the other elements and quantities are unchecked at this one. No measured shift was compared for Ge.", "limits": "There is no silicon channel, gate metal or fixed charge, and the layer was put at the interface by hand. The potentials have no explicit long-range electrostatics. PET-MAD's energies favour large dipoles more than r²SCAN's do, so it probably exaggerates differences between layers. The slab's free faces can set its gap. The melt's height is fixed by an assumed volume for each oxide, which the added thickness mostly repeats.", "note": "This is one small glass. Its step scatters from glass to glass by 0.6 to 1.2 V, depending on the layer, so only the mean of many is a prediction. A state's shares are as the DFT code divides it among the atoms, and another division would give other shares.", "zero_of_the_shifts": "The blank only adds HfO₂ to HfO₂, which should shift nothing, yet its vacuum step lies 0.21 ± 0.05 V from that of the stack with no layer, for an unknown cause. So the zero of these shifts is unsure by about that much, and those from the blank were mostly more negative than the measured ones.", "threshold_shift_of_all_cells_V": {"mean": 0.013, "standard_error": 0.075, "cells": 125, "mean_from_the_stack_with_no_layer": 0.232}, "r2SCAN": {"vacuum_step_hafnia_less_silica_eV": -2.064, "slab_gap_eV": 3.86, "highest_filled_state_shares": {"O": 0.94, "Si": 0.0, "Hf": 0.05, "Ge": 0.0}, "lowest_empty_state_shares": {"O": 0.45, "Si": 0.0, "Hf": 0.48, "Ge": 0.07}, "threshold_shift_V": 0.532, "largest_force_left_eV_per_angstrom": 0.105, "dopants": {"Ge": {"effective_coordination_number": 3.87, "oxygen_bond_angstrom": 1.757, "share_of_its_oxygens_on_Si": 0.56, "share_of_its_oxygens_on_Hf": 0.5}}, "Si_O_Si_bridges": 39, "oxygens_on_one_Si": 18, "O_O_bonds": 0}, "structure_from_the_learned_potentials": {"cell_angstrom": [10.5, 10.5, 28.0], "elements": "O O O O O O Si O Si Si Si O O O O O Si Si Si O O O O O O Si Si Si O O O Si O O O O Si O O O O Si O O O O Si Si O O Si Si O O Si O O O O O Si Si Si Si O O O Si O O O Si O O Hf O O Hf Hf Hf O O O Hf O O O O Hf O O O Hf O O Hf O O O O Hf O Hf O O Hf O O O O O O Hf Hf Hf O Hf Hf O O O Hf Hf O Hf O O O Hf O Hf O O O O O O O O Hf Hf O O Hf Ge Ge O O O O O O Ge O O Ge", "tags": "010001100100101110101101100111011110100001101111011100001100000110101010222211121121122122122121222111221222211122111111122211121211212121222211111111111111", "positions_angstrom": [[2.609, 7.785, 8.242], [5.427, 10.272, 12.77], [5.663, 5.964, 8.458], [4.306, 8.141, 6.293], [8.296, 1.01, 6.13], [9.578, 6.747, 11.606], [9.3, 3.685, 13.992], [8.242, 5.737, 7.454], [5.286, 4.387, 8.392], [6.732, 5.442, 13.578], [10.488, 8.053, 6.407], [6.395, 3.799, 7.383], [7.696, 4.254, 14.254], [2.153, 3.563, 5.673], [5.25, 3.742, 9.855], [1.505, 10.054, 8.819], [4.505, 3.454, 13.294], [8.825, 5.439, 5.967], [1.321, 8.423, 8.931], [3.838, 4.085, 7.73], [4.279, 1.348, 9.693], [1.205, 8.1, 10.512], [0.274, 1.742, 5.963], [3.176, 9.168, 14.07], [5.57, 2.449, 13.984], [6.728, 1.001, 6.46], [0.624, 3.317, 6.208], [10.258, 8.693, 14.417], [7.748, 6.913, 9.727], [0.321, 4.746, 10.076], [6.477, 1.127, 8.088], [5.492, 0.415, 9.147], [4.712, 8.443, 11.37], [6.201, 8.519, 16.358], [8.553, 2.934, 16.758], [6.797, 8.0, 7.477], [1.065, 3.528, 9.33], [1.538, 8.068, 5.889], [9.853, 0.628, 8.158], [2.889, 5.972, 6.218], [6.051, 10.086, 6.036], [0.916, 9.358, 11.528], [0.628, 2.058, 9.822], [4.785, 4.361, 5.313], [8.628, 8.57, 14.442], [2.616, 3.506, 9.807], [7.356, 0.672, 17.91], [0.341, 0.551, 9.399], [9.567, 6.902, 5.669], [4.003, 2.802, 11.913], [6.099, 9.361, 11.564], [8.024, 7.039, 11.303], [9.976, 4.324, 5.638], [4.895, 9.647, 8.358], [7.15, 6.618, 8.271], [6.222, 2.207, 5.476], [0.17, 10.081, 15.228], [10.35, 10.327, 10.762], [7.487, 4.775, 5.204], [0.604, 3.731, 7.762], [3.409, 4.463, 6.196], [5.507, 8.925, 7.039], [6.265, 3.812, 5.762], [3.983, 2.823, 10.317], [8.816, 10.499, 17.491], [0.049, 7.833, 8.059], [9.556, 3.91, 12.4], [2.859, 7.511, 6.658], [7.432, 8.476, 11.797], [9.984, 9.557, 6.058], [7.437, 1.911, 18.908], [9.77, 0.587, 6.551], [8.844, 3.557, 20.782], [1.851, 8.808, 20.789], [7.095, 10.221, 21.267], [3.595, 1.162, 22.796], [3.068, 2.836, 18.103], [1.906, 1.505, 18.856], [1.775, 5.166, 18.358], [5.346, 2.308, 22.37], [1.507, 0.162, 17.436], [5.278, 4.875, 13.23], [3.6, 8.853, 22.747], [2.328, 10.322, 15.48], [6.677, 6.593, 14.73], [1.848, 6.086, 20.979], [7.097, 6.412, 22.791], [0.151, 9.451, 19.175], [7.096, 4.971, 21.266], [1.847, 3.558, 20.784], [1.482, 7.04, 18.2], [5.35, 3.555, 20.783], [3.596, 10.22, 21.27], [0.554, 7.402, 14.949], [8.846, 8.806, 20.785], [10.079, 1.421, 16.274], [0.098, 6.412, 22.793], [5.345, 0.834, 20.981], [7.097, 1.163, 22.792], [2.349, 10.143, 11.737], [1.591, 5.72, 14.635], [1.359, 1.935, 15.626], [8.846, 2.309, 22.367], [3.598, 3.603, 22.741], [3.609, 5.086, 19.209], [1.849, 7.557, 22.371], [1.847, 0.835, 20.981], [0.096, 1.163, 22.794], [3.598, 6.41, 22.792], [3.791, 1.053, 15.694], [7.262, 5.903, 12.151], [9.035, 2.13, 14.51], [0.097, 10.222, 21.27], [3.597, 4.971, 21.265], [8.838, 3.448, 18.675], [8.804, 7.577, 16.952], [5.314, 4.351, 18.348], [4.453, 7.428, 16.258], [7.242, 7.432, 19.16], [10.379, 4.499, 14.818], [6.876, 9.904, 18.941], [5.347, 7.558, 22.367], [1.847, 2.308, 22.369], [0.096, 8.854, 22.745], [6.828, 2.523, 15.468], [5.346, 3.325, 16.604], [6.625, 0.862, 16.507], [8.846, 0.832, 20.979], [2.113, 8.896, 18.486], [5.345, 8.806, 20.782], [8.864, 8.697, 18.575], [0.03, 2.144, 18.287], [5.347, 6.083, 20.977], [10.449, 4.753, 19.112], [7.094, 8.854, 22.742], [5.22, 5.912, 17.257], [7.097, 3.605, 22.743], [3.284, 10.464, 19.236], [0.094, 3.605, 22.74], [0.096, 4.973, 21.266], [8.847, 7.558, 22.37], [8.848, 6.085, 20.979], [2.887, 8.756, 16.589], [3.176, 2.874, 16.006], [3.807, 9.5, 12.514], [5.794, 8.299, 19.05], [6.425, 10.367, 10.342], [3.416, 6.471, 14.952], [7.178, 4.632, 19.048], [1.413, 5.581, 12.656], [4.239, 8.018, 18.436], [0.238, 8.952, 12.901], [7.629, 7.806, 15.654], [1.994, 4.664, 16.485], [3.192, 3.734, 14.207], [0.013, 5.251, 11.714]]}, "structure_after_r2SCAN": {"cell_angstrom": [10.5, 10.5, 28.0], "elements": "O O O O O O Si O Si Si Si O O O O O Si Si Si O O O O O O Si Si Si O O O Si O O O O Si O O O O Si O O O O Si Si O O Si Si O O Si O O O O O Si Si Si Si O O O Si O O O Si O O Hf O O Hf Hf Hf O O O Hf O O O O Hf O O O Hf O O Hf O O O O Hf O Hf O O Hf O O O O O O Hf Hf Hf O Hf Hf O O O Hf Hf O Hf O O O Hf O Hf O O O O O O O O Hf Hf O O Hf Ge Ge O O O O O O Ge O O Ge", "tags": "010001100100101110101101100111011110100001101111011100001100000110101010222211121121122122122121222111221222211122111111122211121211212121222211111111111111", "positions_angstrom": [[2.609, 7.785, 8.242], [5.354, 10.162, 12.872], [5.663, 5.964, 8.458], [4.306, 8.141, 6.293], [8.296, 1.01, 6.13], [9.354, 6.527, 11.757], [9.004, 3.447, 14.002], [8.242, 5.737, 7.454], [5.286, 4.387, 8.392], [6.485, 5.221, 13.54], [10.488, 8.053, 6.407], [6.395, 3.799, 7.383], [7.376, 3.95, 14.171], [2.153, 3.563, 5.673], [5.202, 3.755, 9.869], [1.506, 10.02, 8.861], [4.163, 3.321, 13.35], [8.825, 5.439, 5.967], [1.315, 8.394, 8.951], [3.838, 4.085, 7.73], [4.237, 1.381, 9.642], [1.155, 8.063, 10.536], [0.274, 1.742, 5.963], [3.263, 8.958, 14.362], [5.114, 2.275, 14.141], [6.728, 1.001, 6.46], [0.624, 3.317, 6.208], [9.97, 8.5, 14.381], [7.722, 6.847, 9.749], [0.14, 4.616, 10.114], [6.477, 1.127, 8.088], [5.461, 0.427, 9.148], [4.576, 8.355, 11.476], [5.876, 8.391, 16.167], [8.132, 2.749, 16.812], [6.797, 8.0, 7.477], [1.015, 3.509, 9.335], [1.538, 8.068, 5.889], [9.853, 0.628, 8.158], [2.889, 5.972, 6.218], [6.051, 10.086, 6.036], [0.817, 9.265, 11.602], [0.682, 2.011, 9.819], [4.785, 4.361, 5.313], [8.351, 8.38, 14.427], [2.566, 3.582, 9.801], [6.96, 0.405, 17.968], [0.336, 0.518, 9.411], [9.567, 6.902, 5.669], [3.834, 2.727, 11.895], [5.968, 9.286, 11.605], [7.835, 6.889, 11.35], [9.976, 4.324, 5.638], [4.895, 9.647, 8.358], [7.15, 6.618, 8.271], [6.222, 2.207, 5.476], [-0.146, 9.874, 15.23], [10.36, 10.315, 10.798], [7.487, 4.775, 5.204], [0.604, 3.731, 7.762], [3.409, 4.463, 6.196], [5.507, 8.925, 7.039], [6.265, 3.812, 5.762], [3.915, 2.843, 10.296], [8.389, 10.212, 17.505], [0.049, 7.833, 8.059], [9.327, 3.664, 12.415], [2.859, 7.511, 6.658], [7.273, 8.349, 11.811], [9.984, 9.557, 6.058], [7.125, 1.594, 19.006], [9.77, 0.587, 6.551], [8.433, 3.2, 20.875], [1.44, 8.452, 20.882], [6.684, 9.865, 21.36], [3.184, 0.806, 22.889], [2.462, 2.62, 18.147], [1.447, 1.23, 18.952], [1.39, 4.864, 18.436], [4.935, 1.952, 22.463], [1.074, -0.071, 17.476], [4.986, 4.712, 13.3], [3.189, 8.497, 22.84], [1.984, 10.13, 15.558], [6.539, 6.312, 14.725], [1.437, 5.73, 21.072], [6.686, 6.056, 22.884], [-0.274, 9.194, 19.25], [6.685, 4.615, 21.359], [1.436, 3.202, 20.878], [1.113, 6.751, 18.358], [4.938, 3.198, 20.876], [3.185, 9.864, 21.363], [0.261, 7.215, 14.924], [8.435, 8.449, 20.878], [9.732, 1.159, 16.305], [-0.313, 6.056, 22.886], [4.934, 0.478, 21.074], [6.686, 0.807, 22.885], [2.23, 9.971, 12.095], [1.272, 5.502, 14.678], [1.004, 1.723, 15.666], [8.434, 1.953, 22.46], [3.187, 3.247, 22.834], [3.243, 4.828, 19.262], [1.438, 7.201, 22.464], [1.436, 0.479, 21.074], [-0.315, 0.807, 22.887], [3.187, 6.054, 22.885], [3.416, 0.84, 15.961], [6.967, 5.748, 12.109], [8.788, 1.908, 14.572], [-0.314, 9.866, 21.363], [3.186, 4.615, 21.358], [8.442, 3.156, 18.744], [8.417, 7.372, 16.98], [4.986, 4.415, 18.325], [4.051, 7.43, 16.16], [6.822, 7.165, 19.211], [10.024, 4.331, 14.842], [6.457, 9.628, 18.988], [4.936, 7.202, 22.46], [1.436, 1.952, 22.462], [-0.315, 8.498, 22.838], [6.418, 2.37, 15.589], [4.947, 3.221, 16.717], [6.202, 0.707, 16.601], [8.436, 0.476, 21.072], [1.669, 8.636, 18.542], [4.934, 8.45, 20.875], [8.44, 8.434, 18.623], [-0.418, 1.842, 18.342], [4.936, 5.727, 21.07], [10.069, 4.431, 19.206], [6.683, 8.498, 22.835], [4.944, 5.936, 17.221], [6.686, 3.249, 22.836], [2.832, 10.178, 19.325], [-0.317, 3.249, 22.833], [-0.315, 4.617, 21.36], [8.436, 7.202, 22.463], [8.436, 5.728, 21.072], [2.355, 8.499, 16.627], [2.792, 2.687, 16.08], [3.758, 9.33, 12.74], [5.376, 8.041, 19.111], [6.282, 10.332, 10.41], [3.091, 6.26, 15.004], [6.803, 4.375, 19.147], [1.179, 5.343, 12.706], [3.852, 7.903, 18.403], [-0.005, 8.8, 12.884], [7.323, 7.618, 15.614], [1.656, 4.482, 16.538], [2.821, 3.543, 14.244], [-0.22, 5.023, 11.765]]}, "run_times": ["melt and quench of 2 cells with the learned potential PET-MAD, 64 runs (156 atoms): 2,518 to 5,607 s each on 4 vCPUs (AMD EPYC, Intel Xeon).", "r²SCAN relaxation, 128 runs (156 atoms): 89 to 1,239 s each on 16 vCPUs (AMD EPYC, Intel Xeon).", "HSE06 single point, 3 runs (156 atoms): 444 to 1,556 s each on 16 vCPUs (AMD EPYC, Intel Xeon)."]}